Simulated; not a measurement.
{"formula": "V3OF11", "space_group": "P2_1", "property": "effective masses", "method": {"name": "r²SCAN+U+rVV10 without spin–orbit coupling or phonons, as the bare bands' conductivity masses, averaged over each edge's carriers at 300 K", "program": "The DFT code and BoltzTraP2 26.3.1"}, "notes": ["The layers lie in the ab plane.", "A carrier's mass is the harmonic mean over directions.", "The distance to the next band is the least at one k-point, among the states within 0.1 eV of the edge.", "The moments are held in their order, which a real crystal may have lost at 300 K. Another order, even of nearly the same energy, can halve or double a heavy mass.", "Values are capped at 50 mₑ. A heavier mass is only rough, and the interpolation's noise can make it far too light.", "These masses can depend strongly on the U, and with the same U two codes differed by a quarter in one of our tests. Real carriers in such a crystal may hop as small polarons, which are left out.", "Coordinates of k are in the reciprocal axes of the conventional cell.", "The remaining notes are on the crystal's structure and ground state.", "In our tests on five chlorides and bromides, the gap in r²SCAN with a U was up to 1.5 eV too narrow. We have tested no fluoride, whose gap may be several eV too narrow.", "r²SCAN+U+rVV10 can choose the wrong magnetic order, or give one to a crystal that really has none.", "A U can give moments to a compound with one d electron that really has none, as it does the metal SrVO₃, and VO₂, whose ions really pair."], "caution": "Some of these results are doubtful; see the notes after them.", "structure": {"cell": {"a": 5.346, "b": 4.957, "c": 13.858, "beta": 98.51}, "sites": [["V", "2a", 0.0287, 0, 0.1619], ["V", "2a", 0.25, 0.4674, 0.5001], ["V", "2a", 0.4418, 0.986, 0.8317], ["O", "2a", 0.2281, 0.6666, 0.8677], ["F", "2a", 0.0675, 0.8424, 0.0531], ["F", "2a", 0.0664, 0.7767, 0.5344], ["F", "2a", 0.1123, 0.0848, 0.2836], ["F", "2a", 0.1197, 0.1803, 0.7987], ["F", "2a", 0.2266, 0.582, 0.3813], ["F", "2a", 0.2509, 0.2829, 0.1326], ["F", "2a", 0.2694, 0.3404, 0.6171], ["F", "2a", 0.3878, 0.7816, 0.2016], ["F", "2a", 0.3921, 0.8401, 0.7172], ["F", "2a", 0.4364, 0.1561, 0.4657], ["F", "2a", 0.4398, 0.0795, 0.9518]], "relaxed_in": "r²SCAN+U+rVV10 (U = 1 eV on V)", "starting_structure": "a calculated one from the Materials Project"}, "values": {"electron_mass_mₑ": 19, "electron_masses_by_direction_mₑ": {"along a": 12, "along b": 14, "normal to the ab plane": "over 50"}, "electron_mass_within_layers_mₑ": 13, "electron_density_of_states_mass_mₑ": 17, "effective_density_of_conduction_states_at_300_K_per_cm3": 1.8e+21, "conduction_bottom_at": "Γ", "distance_to_the_next_conduction_band_of_its_spin_eV": 0.02, "hole_mass_mₑ": 8.3, "hole_masses_by_direction_mₑ": {"along a": 3.1, "along b": 24, "normal to the ab plane": "over 50"}, "hole_mass_within_layers_mₑ": 5.5, "hole_density_of_states_mass_mₑ": 11, "effective_density_of_valence_states_at_300_K_per_cm3": 9.3e+20, "valence_top_at": "near k = (0.43, 0.25, −0.65)", "distance_to_the_next_valence_band_of_its_spin_eV": 0.07}, "ground_state": {"method": "r²SCAN+U+rVV10", "program": "dft", "energy_above_hull_meV_per_atom": 13, "magnetic_order": "antiferromagnetic", "kind_of_order_is_decided_in_this_method": false}, "notes_on_the_results": {"notes": ["Electrons, whose edge lies at Γ: 11.7 mₑ along a, 14.0 along b and 6100 normal to the ab plane, with a harmonic mean of 19.1. Within the layers the mass runs from 11.7 mₑ along a to 14.0 along b, with a harmonic mean of 12.7. Their density-of-states mass, with all bands and valleys, is 17.4 mₑ. At the edge's own wavevector, the next band of its spin lies 0.11 eV higher. Among the states within 0.1 eV of the edge, that vertical distance falls to about 0.02 eV.", "Holes, whose edge lies at a point near k = (0.43, 0.25, −0.65): 3.14 mₑ along a, 23.7 along b and over 100000 normal to the ab plane, with a harmonic mean of 8.31. Within the layers the mass runs from 3.14 mₑ along a to 23.7 along b, with a harmonic mean of 5.54. Their density-of-states mass, with all bands and valleys, is 11.1 mₑ. At the edge's own wavevector, the next band of its spin lies 0.15 eV lower. Among the states within 0.1 eV of the edge, that vertical distance falls to about 0.07 eV.", "HSE06 puts the conduction bottom at zone-boundary point k = (0.5, 0.5, −0.5), so the electrons' masses may differ from these.", "HSE06 puts the valence top at zone-boundary point k = (0.5, 0.5, −0.5), so the holes' masses may differ from these.", "The gap of these bands, 1.83 eV, is well under HSE06's, 3.57, but HSE06 can overstate the gaps of such compounds, so either may be the nearer.", "The remaining notes are on the crystal's structure and ground state.", "Another structure of this formula, one from the Materials Project in space group Pc, lies 7 meV per atom below the crystal.", "The magnetic order is undecided, since the lowest states are too close to rank with confidence."], "on_the_method": {"known_error": "We have no test on magnets or on bands as narrow as its electrons' and holes', whose masses depend strongly on the functional and the U, and whose real carriers often hop as small polarons."}}, "run_times": {"this_property": ["r²SCAN+U+rVV10 single point with band energies, 5 runs (30 atoms, 112 k-points, spin-polarised): from 91 s (bands at 1 k-point) to 5.5 min (bands at 320 k-points) on 16 vCPUs (Intel Xeon), summing to 18 min.", "BoltzTraP2, band interpolation and Boltzmann transport (30 atoms, 20 bands, 334 irreducible k-points): 5 s on 4 vCPUs (AMD EPYC).", "Together these used 4.7 vCPU-hours."]}}